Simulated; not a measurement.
{"formula": "La2CoAlO6", "space_group": "R-3", "property": "Seebeck coefficient against doping and temperature", "of": {"carriers": "electrons"}, "method": {"name": "Boltzmann equation at a constant relaxation time, on r²SCAN+U's bands with spin–orbit coupling", "program": "The DFT code and BoltzTraP2 26.3.1", "known_error": "In our only tests with gaps over 1 eV in r²SCAN, on three oxides and TiCoSb, whose gaps reach 2.2 eV, it fell short of all 14 measured coefficients, typically by a third."}, "notes": ["BoltzTraP2 interpolated the bands from 435 k-points that symmetry leaves distinct, and misses further points near the edges by about 1 meV.", "Each mass is that of one parabolic band with as many electrons and the same conductivity or Seebeck coefficient.", "The values without an axis are for grains of all orientations side by side.", "While one sign of carrier conducts, the coefficient depends on how the relaxation time changes with energy, and not on its length. The second set of values has scattering in proportion to the density of states, which in doped crystals missed measurements by more, nearly always falling short, and sometimes had the wrong sign.", "Doping only moves the Fermi level in the static crystal's bands, which is crude at 10²¹ per cm³. Phonon drag and polarons are left out, and whether the crystal can be so doped or so heated isn't calculated.", "The remaining notes are on the crystal's structure and ground state.", "In a compound of low-spin Fe, Co or Ni without moments, the gap in r²SCAN+U can be too wide as well as too narrow."], "caution": "Some of these results are doubtful; see the notes after them.", "values": {"net_doping_per_cm3": [1e+18, 1e+19, 1e+20, 1e+21], "seebeck_coefficient_microvolt_per_K": {"300 K": [-628, -430, -238, -83], "600 K": [-718, -520, -324, -142], "900 K": [-766, -567, -370, -179]}, "seebeck_coefficient_with_scattering_by_density_of_states_microvolt_per_K": {"300 K": [-573, -376, -188, -45], "600 K": [-661, -463, -268, -91], "900 K": [-712, -514, -317, -131]}, "seebeck_coefficient_by_axis_microvolt_per_K": {"a": {"300 K": [-628, -430, -238, -83], "600 K": [-718, -520, -324, -142], "900 K": [-766, -568, -370, -179]}, "c": {"300 K": [-628, -430, -238, -83], "600 K": [-718, -520, -323, -142], "900 K": [-765, -567, -370, -179]}}, "conductivity_over_relaxation_time_1e18_per_ohm_m_s": {"300 K": [0.019, 0.19, 1.9, 17], "600 K": [0.017, 0.17, 1.7, 16], "900 K": [0.015, 0.15, 1.5, 14]}, "conductivity_over_relaxation_time_by_axis_1e18_per_ohm_m_s": {"a": {"300 K": [0.019, 0.19, 1.9, 17], "600 K": [0.017, 0.17, 1.7, 15], "900 K": [0.015, 0.15, 1.5, 13]}, "c": {"300 K": [0.02, 0.2, 2.0, 18], "600 K": [0.018, 0.18, 1.8, 16], "900 K": [0.015, 0.15, 1.5, 14]}}, "fermi_level_above_the_conduction_band_bottom_eV": {"300 K": [-0.12, -0.06, 0.0, 0.11], "600 K": [-0.31, -0.19, -0.06, 0.09], "900 K": [-0.51, -0.33, -0.15, 0.05]}, "conductivity_mass_in_electron_masses": {"300 K": [1.4, 1.4, 1.5, 1.6], "600 K": [1.6, 1.6, 1.6, 1.8], "900 K": [1.9, 1.9, 1.9, 2.1]}, "seebeck_mass_in_electron_masses": {"300 K": [2.8, 2.8, 2.9, 2.9], "600 K": [2.9, 2.9, 2.9, 2.8], "900 K": [2.7, 2.7, 2.7, 2.7]}, "highest_power_factor_over_relaxation_time_1e10_W_per_m_K2_s": {"300 K": 14, "600 K": 32, "900 K": 44}, "doping_at_that_power_factor_per_cm3": {"300 K": 4e+20, "600 K": 8e+20, "900 K": 1e+21}, "seebeck_coefficient_at_that_power_factor_microvolt_per_K": {"300 K": -139, "600 K": -159, "900 K": -179}, "gap_of_these_bands_eV": 2.66}, "structure": {"cell": {"a": 5.379, "c": 13.082}, "sites": [["La", "6c", 0, 0, 0.2498], ["Co", "3a", 0, 0, 0], ["Al", "3b", 0, 0, 0.5], ["O", "18f", 0.002, 0.4641, 0.2495]], "relaxed_in": "r²SCAN+U (U = 2.3 eV on Co)", "starting_structure": "a calculated one from the Alexandria database"}, "ground_state": {"method": "r²SCAN+U", "program": "dft", "energy_above_hull_meV_per_atom": 0, "magnetic_order": "none"}, "notes_on_the_results": {"notes": ["The bands have a gap of 2.66 eV, against a gap of 2.67 eV without spin–orbit coupling. r²SCAN+U puts empty f bands too low and filled ones too high, so these results would be unreliable if the narrow f bands of La lay near a band edge, which this calculation doesn't tell.", "Within 0.3 eV of their bottom, the conduction bands have minima at the zone-boundary point k = (0, 0.5, 1) (one valley), at the zone-boundary point k = (0, 0.5, 1) (one valley) and at the zone-boundary point k = (0, 0.5, 1) (one valley). Here k is in the reciprocal axes of the conventional cell. Valleys with a barrier of under 15 meV between them count as one.", "The highest power factor is sought among the dopings of 10¹⁷ to 10²¹ per cm³ that give the coefficient the carriers' own sign, and leave the Fermi level within 0.5 eV of the gap. At 900 K it is still rising at one of those limits.", "The remaining notes are on the crystal's structure and ground state.", "In its magnetic order, a distortion shifts atoms by up to 0.02 Å, which is averaged out in the structure that is given."]}, "run_times": {"this_property": ["r²SCAN+U+SOC single point with band energies, 2 runs (10 atoms, 108 k-points): 39 s (bands at 172 k-points) and 53 s (bands at 287 k-points) on 16 vCPUs (Intel Xeon).", "BoltzTraP2, band interpolation and Boltzmann transport (10 atoms, 11 bands, 435 irreducible k-points): 9 s on 4 vCPUs (AMD EPYC).", "BoltzTraP2, band interpolation and search for valleys (10 atoms, 11 bands, 435 irreducible k-points): 4 s on 4 vCPUs (AMD EPYC).", "Together these used 25 vCPU-minutes."]}}